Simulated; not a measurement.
{"formula": "Hf2Rh3Al9", "space_group": "C2/c", "property": "Bader charges", "method": {"name": "r²SCAN, with Bader's analysis of the density", "program": "our DFT code", "known_error": "In our tests on over 100 crystals, our DFT code's and VASP's mean charges of an element differed by 0.01 e in the median, and by about 0.3 e at most, in perchlorates, where our DFT code's match a calculation with all the electrons."}, "notes": ["Sites are numbered by element in the order of the structure's list, and are given only where an element's atoms differ by 0.05 e or more.", "A Bader charge is not an oxidation state: in a salt it's usually smaller, and in an alloy it also counts how the atoms share the space.", "Our own script averages the atoms' charges, and gives any maximum of the density on a bond between two like atoms of a non-metal or metalloid to those atoms.", "Electrons between the atoms, as in an electride, count as an atom's unless the density has a maximum there.", "The values leave out spin–orbit coupling."], "structure": {"cell": {"a": 12.854, "b": 7.398, "c": 10.084, "beta": 114.98}, "sites": [["Hf", "8f", 0.1697, 0.0837, 0.2498], ["Rh", "4c", 0.25, 0.25, 0], ["Rh", "8f", 0.0868, 0.2399, 0.5001], ["Al", "4e", 0, 0.3631, 0.25], ["Al", "8f", 0.0579, 0.0802, 0.9229], ["Al", "8f", 0.1038, 0.4146, 0.0596], ["Al", "8f", 0.1071, 0.3113, 0.7477], ["Al", "8f", 0.2257, 0.4153, 0.4248]], "relaxed_in": "r²SCAN", "starting_structure": "a calculated one from the Alexandria database"}, "values": {"mean_charges_e": {"Hf": 1.31, "Rh": -4.64, "Al": 1.26}, "charges_of_unlike_sites_e": {"Al1": 1.05, "Al2": 1.36, "Al3": 1.4, "Al4": 1.0, "Al5": 1.36}, "mean_basin_volumes_Å3": {"Hf": 16.0, "Rh": 33.5, "Al": 9.4}}, "ground_state": {"method": "r²SCAN", "program": "our DFT code", "energy_above_hull_meV_per_atom": 0, "magnetic_order": "none"}, "run_times": {"this_property": ["Our DFT code, r²SCAN single point with Bader charges (28 atoms, 240 k-points): 67 s on 16 vCPUs (Intel Xeon)."]}}